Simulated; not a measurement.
{"formula": "KAg3S2", "space_group": "Fd-3m", "property": "electronic permittivity and Born charges", "method": {"name": "HSE06 perturbation theory, with the ions held, on the structure from r²SCAN", "program": "dft", "known_error": "In our tests of HSE06 on 19 crystals without moments, the electronic permittivity was typically 2% from the measured one, and at worst 35% too low."}, "notes": ["The indices and the reflectance, at normal incidence, hold well below the gap and above the vibrations, and the polarisability is by Clausius and Mossotti's relation.", "Tensors have x along a and y in the plane of a and b, and a Born tensor is that of the atom at its site's listed position, with a row for each direction of the field.", "The structure's stability wasn't tested in HSE06.", "The remaining notes are on the crystal's structure and ground state.", "r²SCAN puts Cu's and Ag's filled d levels too high, so such a compound's gap is typically 0.6 to 1.1 eV too narrow, and can close."], "structure": {"origin_choice": 2, "cell": {"a": 13.109}, "sites": [["K", "16c", 0, 0, 0], ["Ag", "48f", 0.4634, 0.125, 0.125], ["S", "32e", 0.2448, 0.2448, 0.2448]], "relaxed_in": "r²SCAN", "starting_structure": "a calculated one from the Materials Project"}, "values": {"electronic_permittivity": 5.07, "refractive_index": 2.25, "principal_refractive_indices": [2.251, 2.251, 2.251], "birefringence": 0.0, "reflectance_below_the_gap": 0.148, "electronic_polarisability_Å3_per_formula_unit": 19.3, "electronic_permittivity_tensor": [[5.07, 0, 0], [0, 5.07, 0], [0, 0, 5.07]], "born_charges_e": [{"site": "K", "mean": 1.39, "tensor": [[1.39, -0.24, -0.24], [-0.24, 1.39, -0.24], [-0.24, -0.24, 1.39]]}, {"site": "Ag", "mean": 0.72, "tensor": [[0.67, 0, 0], [0, 0.74, -0.19], [0, -0.19, 0.74]]}, {"site": "S", "mean": -1.78, "tensor": [[-1.78, 0.15, 0.15], [0.15, -1.78, 0.15], [0.15, 0.15, -1.78]]}]}, "ground_state": {"method": "r²SCAN", "program": "dft", "energy_above_hull_meV_per_atom": 17, "magnetic_order": "none"}, "run_times": {"this_property": ["HSE06 single point (24 atoms, 2×2×2 k-mesh): 19 s on 16 vCPUs (AMD EPYC).", "HSE06 DFPT permittivity and Born charges with their ground state (24 atoms, 2×2×2 k-mesh, 4×4×4 k-mesh for the field's response in a reduced basis, 2×2×2 k-mesh for the exact exchange in that response): 38 min on 32 vCPUs (AMD EPYC).", "Together these used 21 vCPU-hours."]}}